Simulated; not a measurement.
{"formula": "Sr6PoSe5", "space_group": "C2/m", "property": "electric field gradients and quadrupole couplings", "method": {"name": "r²SCAN+rVV10", "program": "dft", "known_error": "In our tests on 74 crystals, 83 quadrupole couplings of various elements lay typically 10% from the measured ones, and within 25% four times in five, though small ones can be far off."}, "notes": ["The gradients are for atoms at rest. Vzz is the tensor's principal value of largest size. A coupling is the size of eQVzz/h, for the isotope's tabulated quadrupole moment Q (Stone, IAEA, INDC(NDS)-0833, 2021). A site's number counts its element's sites in the structure's order.", "Spin–orbit coupling is left out, which can move the gradients at and beside Po. In our tests it moved some heavy elements' by next to nothing, and Bi's in Bi₂Se₃ by over half.", "We haven't compared a gradient at Po with measurement, so the known error doesn't cover it.", "The remaining notes are on the crystal's structure and ground state.", "Nearly all the compounds of Po from which the hull is built are copies of like elements' compounds, so a missing competing phase is likelier than usual.", "Without spin–orbit coupling, the gap in r²SCAN+rVV10 of a compound of Pb, Bi or Po can be far wider than the real one, as it is in PbTe and Bi₂Te₃.", "With spin–orbit coupling a gap in r²SCAN+rVV10 is usually too narrow, so it needn't be nearer the real one than the gap without."], "structure": {"cell": {"a": 7.771, "b": 13.453, "c": 7.763, "beta": 109.52}, "sites": [["Sr", "4i", 0.2609, 0, 0.7426], ["Sr", "8j", 0.241, 0.3264, 0.7444], ["Po", "2a", 0, 0, 0], ["Se", "2d", 0, 0.5, 0.5], ["Se", "4g", 0, 0.3333, 0], ["Se", "4h", 0, 0.1644, 0.5]], "relaxed_in": "r²SCAN+rVV10", "starting_structure": "a guess, made by putting other elements into another crystal's structure, with its cell estimated from like compounds, by learned potentials and a fit to DFT's volumes"}, "values": {"sites": {"Sr1": {"Vzz_1e21_V_per_m2": -1.33, "asymmetry": 0.23, "Vzz_axis": "along its bonds to Po and Se", "isotope": "87Sr", "quadrupole_coupling_size_MHz": 9.78, "highest_NQR_line_MHz": 1.62}, "Sr2": {"Vzz_1e21_V_per_m2": -1.34, "asymmetry": 0.1, "Vzz_axis": "along its bonds to Po and Se", "isotope": "87Sr", "quadrupole_coupling_size_MHz": 9.87, "highest_NQR_line_MHz": 1.64}, "Po": {"Vzz_1e21_V_per_m2": -0.84, "asymmetry": 0.09}, "Se1": {"Vzz_1e21_V_per_m2": 2.8, "asymmetry": 0.52}, "Se2": {"Vzz_1e21_V_per_m2": 1.54, "asymmetry": 0.02}, "Se3": {"Vzz_1e21_V_per_m2": 1.74, "asymmetry": 0.27}}}, "ground_state": {"method": "r²SCAN+rVV10", "program": "dft", "energy_above_hull_meV_per_atom": 23, "magnetic_order": "none"}, "run_times": {"this_property": ["r²SCAN+rVV10 single point with electric field gradients (12 atoms, 5×5×5 k-mesh): 19 s on 16 vCPUs (Intel Xeon)."]}}